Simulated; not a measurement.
{"formula": "Fr2PbCl4", "space_group": "I4/mmm", "property": "effective masses", "method": {"name": "r²SCAN+rVV10 without spin–orbit coupling or phonons, as the bare bands' conductivity masses, averaged over each edge's carriers at 300 K", "program": "The DFT code and BoltzTraP2 26.3.1", "known_error": "Without spin–orbit coupling, masses in compounds of Tl, Pb, Bi, Po or At can be far off, and in our tests on two lead chalcogenides were about four times the measured ones or more."}, "notes": ["A carrier's mass is the harmonic mean over directions.", "The distance to the next band is the least at one k-point, among the states within 0.1 eV of the edge.", "Spin–orbit coupling on its heavy atoms can change the masses markedly.", "Values are capped at 50 mₑ. A heavier mass is only rough, and the interpolation's noise can make it far too light.", "Coordinates of k are in the reciprocal axes of the conventional cell.", "The remaining notes are on the crystal's structure and ground state.", "Nearly all the compounds of Fr from which the hull is built are copies of like elements' compounds, so a missing competing phase is likelier than usual.", "Without spin–orbit coupling, the gap in r²SCAN+rVV10 of a halide of Tl or Pb is typically about 10% too narrow.", "With spin–orbit coupling a gap in r²SCAN+rVV10 is usually too narrow, so it needn't be nearer the real one than the gap without."], "values": {"electron_mass_mₑ": 0.41, "electron_masses_by_direction_mₑ": {"in the ab plane": 0.28, "along c": 3.9}, "electron_density_of_states_mass_mₑ": 0.89, "effective_density_of_conduction_states_at_300_K_per_cm3": 2.1e+19, "conduction_bottom_at": "zone-boundary point k = (0.5, 0.5, 0)", "distance_to_the_next_conduction_band_eV": 0.0, "hole_mass_mₑ": 0.37, "hole_masses_by_direction_mₑ": {"in the ab plane": 0.24, "along c": "over 50"}, "hole_density_of_states_mass_mₑ": 1.1, "effective_density_of_valence_states_at_300_K_per_cm3": 2.7e+19, "valence_top_at": "zone-boundary point k = (0.5, 0.5, 0)", "distance_to_the_next_valence_band_eV": 1.63}, "structure": {"cell": {"a": 5.603, "c": 17.546}, "sites": [["Fr", "4e", 0, 0, 0.3594], ["Pb", "2a", 0, 0, 0], ["Cl", "4c", 0, 0.5, 0], ["Cl", "4e", 0, 0, 0.163]], "relaxed_in": "r²SCAN+rVV10", "starting_structure": "a guess, made by putting other elements into another crystal's structure, with its cell estimated from like compounds, by learned potentials and a fit to DFT's volumes"}, "ground_state": {"method": "r²SCAN+rVV10", "program": "dft", "energy_above_hull_meV_per_atom": 17, "magnetic_order": "none"}, "notes_on_the_results": {"notes": ["Holes, whose edge lies at the zone-boundary point k = (0.5, 0.5, 0): 0.24 mₑ in the ab plane and 610 along c, with a harmonic mean of 0.37. Their density-of-states mass, with all bands and valleys, is 1.06 mₑ. At the edge's own wavevector, the next band lies 1.72 eV lower. Among the states within 0.1 eV of the edge, that vertical distance falls to about 1.63 eV."]}, "run_times": {"this_property": ["r²SCAN+rVV10 single point with band energies (7 atoms, 32 k-points, bands at 30 k-points): 22 s on 4 vCPUs (Intel Xeon).", "r²SCAN+rVV10 single point with band energies, 5 runs (7 atoms, 32 k-points): from 21 s (bands at 254 k-points) to 31 s (bands at 320 k-points) on 16 vCPUs (Intel Xeon), summing to 2.1 min.", "BoltzTraP2, band interpolation and Boltzmann transport (7 atoms, 3 bands, 530 irreducible k-points): 10 s on 4 vCPUs (AMD EPYC).", "Together these used 35 vCPU-minutes."]}}